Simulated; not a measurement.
{"defect": "a regular Si atom, as a place where a carrier may trap itself", "place": "0.2 Å into the amorphous HfO₂ from interface 2, the first interface of SiO₂ with HfO₂", "stack": "HfO₂/SiO₂ on Si₀.₇₅Ge₀.₂₅(001)", "series": ["regular sites of one stack as traps, in a stack of HfO₂/SiO₂ on Si₀.₇₅Ge₀.₂₅(001)"], "model": "The clean cell has 289 atoms and is 10.9 × 10.9 Å in the plane. It repeats 16 Å of Si₀.₇₅Ge₀.₂₅, 6 Å of amorphous SiO₂, 10 Å of amorphous HfO₂ and 6 Å of amorphous SiO₂, with no vacuum. The cell is a periodic stack of 16 Å of Si₀.₇₅Ge₀.₂₅(001), at Si's r²SCAN lattice in the plane, and 10 Å of amorphous HfO₂, of about 9.5 g/cm³, with 6 Å of amorphous SiO₂ between them on each side. The alloy is ordered, and its outermost plane on each face is all Si. The channel's two faces have 24 Si–O and 4 Si–H bonds, and 2 Si–Si between their own atoms. The film has just enough oxygen to close every shell. The learned potentials NEP89 and PET-MAD melted the film and cooled it over about 160 ps, with restraints that kept the faces' chosen bonds, the layers and a small dipole, and kept it from crystallising. It was chosen from several such quenches for a clean gap and a weak field in the channel, in r²SCAN, as HfO₂/SiO₂ on Si(001), whose elements were then changed. r²SCAN made and undid 12 defects in it, to let it settle, and relaxed its atoms and its period. A real interface has many local structures, and this is only one model.", "method": "Plane-wave PAW DFT in our DFT code, with waves that fade out about a cutoff of 510 eV and end at 561, the one k-point (¼, ¼, ¼) and 0.01 eV of Gaussian smearing. The meta-GGA r²SCAN and the screened hybrid HSE06 each relaxed all the atoms, at a fixed lattice. The learned potential PET-MAD, which knows no charge, relaxed 40 starts near this site and proposed 8 forms. Rough neutral single points, and then the relaxed states' orbitals, suggested which charges could be stable with the Fermi level between about -1.6 and 2.5 eV on HSE06's scale below. No charge past ±4 was tried, nor past ±2 in a cell that differs from the clean one only by an O atom or an added H. r²SCAN relaxed the likeliest forms, and some that were built by rule, with the charge 0 or −1. In each charge that it held, it also relaxed any new form among the lowest two that another learned potential found from those forms and 32 or more distortions. That search had two rounds, whose starts and forms are counted together, repeats included. The second had more and other distortions, and handed up to twice as many forms to r²SCAN. HSE06 relaxed the lowest of them and further starts, with the charge 0 or −1. Each charge's lowest state was then solved again, in every functional, with a free spin and a search for lower electronic states. A charge counts only if it stays at the defect. Its periodic images are removed by this study's own solution of Komsa and Pasquarello's model, with a Gaussian charge and a fitted dipole between layers of calculated permittivity, lined up at the far atoms. As a check, HSE06 relaxed each state again in a cell of twice the area, without that search. A layer's band edges are calculated apart, in the same functional on a k-mesh, and lined up by the potential at its inner atoms. They are the bulk material's, and lack a thin layer's confinement, though a monolayer's are those of the lone sheet. A crystal's have r²SCAN's shift from spin–orbit coupling, which nothing else has, and a glass's lie in the tails of its bands. No energy has vibrations or temperature.", "known_errors": "Against 10 measured levels of dangling bonds at Si and SiC under SiO₂, HSE06 was 0.58 eV off on average (28% of the gap). That failed our check, as it did no better between like cases than predicting no change. On Si its +1/0 levels were on average 0.31 eV too low (28%), and its 0/−1 levels 0.13 eV too high (12%). On SiC those of a C adatom over a second-layer C, which may not be the measured centre, were 2.01 eV too high (62%). Against 46 measured levels of main-group defects in bulk crystals, placed in the middle of such stacks' channels, HSE06 gave a value for 43, and was 0.13 eV off on average (7% of the gap). That missed our marks, but beat predicting no change between like cases. Against 24 measured levels of transition metals placed likewise, HSE06 was 0.18 eV off on average (13% of the gap). That passed our check. Against 9 measured levels in insulators, which are less surely assigned, HSE06 gave a value for 7, and was 0.54 eV off on average (8% of the insulator's calculated gap), mostly too low. That missed our marks, but beat predicting no change between like cases. Against 36 measured valence offsets at insulators, HSE06 was 0.73 eV off on average (36% of their size), mostly too low. That missed our marks, but beat predicting no change between like cases. HSE06's isotropic hyperfine couplings were a median of 22% from 9 measured ones. That missed our marks, but beat predicting no change between like cases. This stack's HSE06 barrier for holes from amorphous HfO₂ into amorphous SiO₂, as a mean over its interfaces, is 0.54 eV (53%) under the median of 2 laboratories' measurements. A 4×4 k-mesh moved r²SCAN's formation energies of seven defects by up to 0.03 eV (about 1%) in a stack on Si that is 12 Å wide, and a Si vacancy's by 0.18 eV (about 5%) in one of 11 Å. The search for forms had one round unless the method says two, and it can miss a lower one, above all in a glass. After one round, a harder search put some charge over 0.1 eV lower in r²SCAN in 18 of 70 random defects, by 0.55 eV on average (19% of those formation energies) and up to 1.3. After two, a third round did so in 8 of 50 others, by 0.47 eV on average (23% of those formation energies) and up to 1.0. A state with fewer than two unpaired electrons had our DFT code's light search for lower electronic states, and its standard one lowered none of 180 such states. In 139 defects, VASP's r²SCAN levels on the same structures differed by 0.02 eV on average (0.8% of the first layer's HSE06 gap).", "notes": ["The clean stack has this site as it stands, so the formation energies are only those of charging or reshaping it.", "None of the other charges that were tried gave HSE06 a deep level in that range. This cell can't show a shallow level.", "The defect may have further levels in its own layer's wider gap, since a charge whose orbital lies in the bands of Si₀.₇₅Ge₀.₂₅ can't be kept on it here."], "conventions": "Edges, levels and orbitals count from each functional's own valence edge of Si₀.₇₅Ge₀.₂₅, where that layer comes nearest to the defect. A formation energy has the Fermi level there. Atoms keep their numbers in the clean stack. The near atoms' places count from the defect's centre, with z across the layers. Each is at its periodic image nearest that, so a bond may cross the cell's edge. An IAO charge is an atom's charge in our DFT code's intrinsic atomic orbitals.", "the_site_in_the_clean_stack_in_HSE06": {"atoms": [{"atom": "Si271", "bonds_angstrom": ["O 1.598", "O 1.601", "O 1.617", "O 1.671"], "bond_angles_degrees": [95.9, 101.0, 107.6, 113.4, 117.0, 120.8], "iao_charge": 1.76}]}, "band_edges_eV": {"HSE06": {"Si₀.₇₅Ge₀.₂₅": {"valence": 0.0, "conduction": 0.91}, "amorphous SiO₂": {"valence": -3.76, "conduction": 3.71}, "amorphous HfO₂": {"valence": -3.45, "conduction": 2.1}}, "HISS": {"Si₀.₇₅Ge₀.₂₅": {"valence": 0.0, "conduction": 1.17}, "amorphous SiO₂": {"valence": -4.3, "conduction": 4.25}, "amorphous HfO₂": {"valence": -3.9, "conduction": 2.45}}, "TASK": {"Si₀.₇₅Ge₀.₂₅": {"valence": 0.0, "conduction": 0.84}, "amorphous SiO₂": {"valence": -3.51, "conduction": 4.99}, "amorphous HfO₂": {"valence": -3.18, "conduction": 2.13}}, "r²SCAN": {"Si₀.₇₅Ge₀.₂₅": {"valence": 0.0, "conduction": 0.57}, "amorphous SiO₂": {"valence": -3.15, "conduction": 3.21}, "amorphous HfO₂": {"valence": -2.92, "conduction": 1.53}}, "G₀W₀ from HSE06, in the bulk crystal, on HSE06's scale, with no like correction to the defect's levels": {"known_error": "G₀W₀'s edges aren't shown to be better than the hybrids'. It has no vertex terms or vibrations, its gap of Si is 1.41 eV, or 26% over the 1.12 measured at room temperature, and a start from r²SCAN made seven crystals' gaps 6 to 15% narrower.", "Si₀.₇₅Ge₀.₂₅": {"valence": -0.55, "conduction": 0.63}}}, "lowest held charges as the Fermi level rises through the gap of Si₀.₇₅Ge₀.₂₅": {"HSE06": ["0"], "HISS": ["0"], "TASK": ["0"], "r²SCAN": ["0"]}, "charge_states": [{"charge": "0", "formation_energy_eV": {"HSE06": 0.0, "HISS": 0.0, "r²SCAN": 0.0}, "in_HSE06": {"net_spin_moment_mu_B": 0, "atoms": [{"atom": "Si271", "bonds_angstrom": {"O127": 1.598, "O132": 1.601, "O143": 1.617, "O225": 1.671}, "bond_angles_degrees": [95.9, 101.0, 107.6, 113.4, 117.0, 120.8], "iao_charge": 1.76, "iao_charge_in_the_clean_stack": 1.76}], "largest_move_of_a_host_atom_angstrom": {"within 5 Å": 0.0, "beyond": 0.0}, "included_correction_for_periodic_images_eV": 0.0, "near_atoms_angstrom": {"Si271": [0.0, 0.0, 0.0], "O127": [1.39, -0.21, -0.76], "O132": [-1.03, -1.22, -0.02], "O143": [-0.64, 1.39, -0.52], "O225": [-0.04, 0.23, 1.65], "Hf285": [-2.04, -0.54, 1.98], "Si135": [-0.87, 2.82, 0.18], "Si282": [2.5, 0.81, -1.39], "O215": [1.01, -2.44, 1.38], "O130": [2.58, 0.64, 1.63], "Hf255": [1.16, 1.54, 2.8], "O200": [-0.53, 2.84, 1.85], "O139": [2.49, 2.28, -0.69], "Hf239": [-0.75, -3.34, 0.58], "O236": [-0.05, -0.16, -3.58], "O183": [-3.5, 0.43, 0.96], "O231": [-2.3, -2.55, 1.53]}}, "change of HSE06's formation energy in a cell of twice the area, eV": 0.0}], "charges_tried_and_not_held": {"HSE06": {"−1": "an electron lay in the stack's own empty states, wholly or in part"}, "r²SCAN": {"−1": "an electron lay in the stack's own empty states, wholly or in part"}}, "run_times": ["r²SCAN relaxation in our DFT code (289 atoms): 197 s on 16 vCPUs (AMD EPYC).", "search of the defect's forms with the learned potential PET-MAD, 2 runs (289 atoms): 181 to 275 s each on 16 vCPUs (AMD EPYC).", "r²SCAN single point with a search for lower states in our DFT code (289 atoms): 242 s on 32 vCPUs (AMD EPYC).", "r²SCAN rough single points on the proposed forms in our DFT code (289 atoms): 239 s on 16 vCPUs (Intel Xeon).", "r²SCAN relaxation in our DFT code, 4 runs (289 atoms): 14 to 46 s each on one H100.", "relaxations with a learned potential, and not DFT, 2 runs (289 atoms): 7 to 13 s each on one shared H100.", "r²SCAN single point with a search for lower states in our DFT code (289 atoms): 21 s on one H100.", "HSE06 relaxation in our DFT code (289 atoms): 642 s on 32 vCPUs (AMD EPYC).", "HSE06 single point with a search for lower states in our DFT code (289 atoms): 87 s on one H200.", "HSE06 relaxation in our DFT code, 4 runs (289 to 578 atoms): 26 to 117 s each on one H100.", "HSE06 single point with a search for lower states in our DFT code (289 atoms): 80 s on one H100.", "HISS single point with a search for lower states in our DFT code, 2 runs (289 atoms): 98 to 105 s each on one H100.", "TASK single point with a search for lower states in our DFT code (289 atoms): 25 s on one H100.", "TASK single point with a search for lower states in our DFT code (289 atoms): 222 s on 32 vCPUs (AMD EPYC)."]}